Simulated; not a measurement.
{"subject": "Segregation of Al to the coincidence interface of Mo(110) with bcc Ta(110)", "series": ["Guests at the coincidence interface of Mo(110) with bcc Ta(110), in which the guest changes", "Al at the interfaces of Mo (bcc), in which the other material or the faces that meet changes"], "method": "Plane-wave PAW r²SCAN, at a cutoff of 450 eV, with no spin–orbit coupling, zero-point energy or entropy. The periodic cell has 87 sites and one guest for every 0.63 nm² of the interface, 8.2 Å from its images. Its size is fixed, and its second interface, whose atoms are held, is 13.6 Å away across the Mo. The learned potential PET-MAD proposed forms at the interface from 34 starts. r²SCAN relaxed 8 of those forms, mostly the likeliest to be lowest. The perfect crystal, in a cell of 128 sites, was searched likewise. The starts had the guest both on sites and in holes, and an atom that it replaces goes to the perfect crystal. The interface has more symmetry than the whole cell, so some of the forms that were relaxed may be near copies. Only the lowest of any that match is listed. A guest beside a vacancy wasn't tried, and a large one may lie lower there. Nor was it tried on the sites of the Ta or inside that, where it may lie lower. Relaxations ran to 0.015 eV/Å, looser than the program's default, on 6 k-points with a Gaussian smearing of 0.25 eV. Each energy is a single point on 38 k-points, at a smearing of 0.15 eV, with a search for lower electronic states, extrapolated to no smearing. In those the program solves a few k-points and interpolates to the rest, which isn't its default, and the search's trials take a coarser mesh. The other cells' meshes are about as dense. The other methods are such single points on r²SCAN's lowest structures, scaled to their own volume of Mo: PBEsol (300 eV, lengths × 0.9932) and RPBE (300 eV, lengths × 1.008). Neighbours are an element's atoms up to 1.25 times as far as its nearest. A Bader charge is left out where the program warned that the basins are ill-defined. A segregation energy is a form's energy less that of the guest's lowest form in the perfect crystal, so a negative one means that the interface binds it. Whether the guest would dissolve or precipitate isn't tested.", "known_errors": "In our tests on 6 cases at interfaces, twice the area moved the lowest segregation energy by 0.04 eV on average (8% of the mean size, and at most 0.11 eV), and the change in the work of separation by 0.07 eV on average (8% of the mean size, and at most 0.18 eV). Harder searches on other potentials found a form over 0.05 eV lower, in the bulk or at the interface, in none of 20 random cases, and on the faces in 4 of 20. None of those tests had a compound wire or SiO2. ", "lab_check": "Too few measurements could be compared to pass or fail our segregation energies at interfaces. Against the only one, a loosely measured enthalpy at Al's interface with Al₂O₃, r²SCAN bound the guest too weakly, by 57% of the measured size.", "clean_interface": {"method": "r²SCAN", "surface_cells_of_wire_and_partner": [9, 8], "angle_between_their_shortest_lattice_vectors_deg": 19.5, "wire_strain_percent": 0, "partner_principal_strains_percent": [1.1, 1.1], "wire_thickness_A": 13.6, "partner_thickness_A": 9.3, "wire_atoms_in_a_full_layer": 9, "wire_atoms_added_at_the_interface": 1, "wires_outer_layers": [{"atoms": 1, "spacing_from_the_partners_first_layer_A": 0.08}, {"atoms": 9, "spacing_from_the_partners_first_layer_A": 2.32}], "pairs_across_the_interface": {"Mo-Ta": {"shortest_A": 2.66, "within_3.89_A": {"pairs_per_nm2": 64.9, "mean_A": 3.0}}}, "work_of_separation_J_m2": 5.29, "parted_face": "The faces keep the interface's own arrangement or number of atoms, so they aren't both perfect.", "work_of_adhesion_against_a_perfect_face_J_m2": 5.01, "work_of_parting_one_layer_within_the_wire_J_m2": 6.02, "found_by": "learned potentials' searches over translations and the number of the wire's atoms, with the lowest forms relaxed in r²SCAN. The orientation and termination were chosen, and the interface was kept sharp."}, "doubts": ["Some of these results are doubtful; see the notes after them."], "in_the_perfect_crystal": [{"form": "in place of Mo", "r²SCAN": {"site_without_the_guest": {"neighbours": "14 Mo at a mean 2.91 Å", "Voronoi_volume_A3": 15.6}, "guest_to_neighbours_A": {"Mo": [2.76, 2.76, 2.76, 2.76, 2.76, 2.76, 2.76, 2.76, 3.11, 3.11, 3.11, 3.11, 3.11, 3.11]}, "guest_Voronoi_volume_A3": 15.9, "largest_move_of_the_host_A": 0.04, "guest_Bader_charge_e": 1.03}}], "at_the_interface": [{"form": "in place of Mo, 1.0 Å from the plane, towards the Ta (the roomiest site)", "r²SCAN": {"site_without_the_guest": {"neighbours": "4 Mo at a mean 2.96 Å and 7 Ta at a mean 2.81 Å", "Voronoi_volume_A3": 16.6}, "guest_off_that_site_A": 0.41, "guest_to_neighbours_A": {"Mo": [2.58, 2.59, 2.96, 2.96], "Ta": [2.69, 2.71, 2.71, 2.74, 2.74, 2.93, 3.08]}, "guest_Voronoi_volume_A3": 15.6, "largest_move_of_the_host_A": 0.33, "segregation_energy_eV": 0.04}}, {"form": "in place of Mo, 3.5 Å from the plane", "r²SCAN": {"site_without_the_guest": {"neighbours": "14 Mo at a mean 2.90 Å", "Voronoi_volume_A3": 15.5}, "guest_to_neighbours_A": {"Mo": [2.74, 2.75, 2.75, 2.75, 2.76, 2.76, 2.76, 2.76, 3.08, 3.08, 3.09, 3.09, 3.11, 3.12]}, "guest_Voronoi_volume_A3": 15.7, "largest_move_of_the_host_A": 0.05, "guest_Bader_charge_e": 1.01, "segregation_energy_eV": 0.07}}, {"form": "in place of Mo, 3.5 Å from the plane (the tightest site)", "r²SCAN": {"site_without_the_guest": {"neighbours": "14 Mo at a mean 2.90 Å", "Voronoi_volume_A3": 15.5}, "guest_to_neighbours_A": {"Mo": [2.74, 2.75, 2.75, 2.75, 2.76, 2.76, 2.76, 2.76, 3.08, 3.1, 3.1, 3.1, 3.12, 3.12]}, "guest_Voronoi_volume_A3": 15.8, "largest_move_of_the_host_A": 0.05, "guest_Bader_charge_e": 1.01, "segregation_energy_eV": 0.13}}, {"form": "in place of Mo, 1.3 Å from the plane", "r²SCAN": {"site_without_the_guest": {"neighbours": "11 Mo at a mean 2.88 Å and 3 Ta at a mean 3.05 Å", "Voronoi_volume_A3": 15.9}, "guest_to_neighbours_A": {"Mo": [2.74, 2.75, 2.76, 2.76, 2.77, 2.78, 2.82, 3.09, 3.11, 3.11, 3.15], "Ta": [2.87, 3.05, 3.06]}, "guest_Voronoi_volume_A3": 16.1, "largest_move_of_the_host_A": 0.08, "guest_Bader_charge_e": 0.9, "segregation_energy_eV": 0.13}}], "lowest_form": {"segregation_energy_eV": {"r²SCAN": 0.04, "RPBE": 0.06}, "agreement": "In RPBE the guest prefers the bulk. In r²SCAN the value is within 0.05 eV of zero. They span 0.02 eV, or 33% of the largest."}, "cohesion": {"method": "The cell is parted between its two materials by 13 Å of vacuum, with a dipole correction, and relaxed. The change in the work of separation is the guest's energy on the faces less that in its lowest form at the interface (Rice and Wang's measure), so a positive one strengthens it and a negative one embrittles it. This is ideal brittle parting, with no plasticity, and it matters only as far as the guest gathers there. r²SCAN relaxed 4 of the potential's forms on the faces. The two materials stay joined at the cell's second interface.", "lab_check": "This sort missed its lab check, of the sign of a guest's effect on adhesion. With the guest in the lowest form that counted on either face, r²SCAN (in some cases r²SCAN+rVV10) had the right sign in 12 of 13 cases where it lowers a measured adhesion, and in 6 of 11 where it raises one (3 of 11 before we found values on oxides' faces unsound, and stopped counting them). With the guest kept on the wire's face those were 9 of 13 and 9 of 11. Most of the measurements are loose, and a bare face can be far more reactive than a real one.", "doubts": ["Some of these results are doubtful; see the notes after them."], "with_the_guest_on_the_face_of_the_wire": {"form": "in place of Mo, 0.1 Å beyond the outermost plane of the face of Mo, which is only of adatoms", "r²SCAN": {"site_without_the_guest": {"neighbours": "4 Mo at a mean 2.58 Å"}, "guest_to_neighbours_A": {"Mo": [2.55, 2.55, 2.89, 2.9]}, "largest_move_of_the_host_A": 0.07, "guest_Bader_charge_e": 0.55, "change_in_work_function_eV": 0.49, "segregation_energy_eV": -0.87}, "change_in_work_of_separation_eV_per_guest": {"r²SCAN": -0.91, "RPBE": -0.8}, "at_this_coverage": {"r²SCAN": {"J_m2": -0.23, "percent_of_the_clean_work": -4.4}}, "agreement": "The methods agree on the sign. In r²SCAN and RPBE it lowers the work of separation of the interface. They span 0.11 eV, or 12% of the largest."}, "with_the_guest_on_the_face_of_the_other_material": {"form": "1.8 Å beyond the outermost plane of the face of Ta, with one Mo site left empty on the other face", "r²SCAN": {"site_without_the_guest": {"neighbours": "4 Mo at a mean 2.58 Å"}, "guest_to_neighbours_A": {"Ta": [2.61, 2.61, 2.95, 2.95]}, "largest_move_of_the_host_A": 0.16, "guest_Bader_charge_e": 0.13, "change_in_work_function_eV": -0.35, "segregation_energy_eV": -0.64}, "change_in_work_of_separation_eV_per_guest": {"r²SCAN": -0.68, "RPBE": -0.55}, "at_this_coverage": {"r²SCAN": {"J_m2": -0.17, "percent_of_the_clean_work": -3.3}}, "agreement": "The methods agree on the sign. In r²SCAN and RPBE it lowers the work of this parting, which isn't the easiest. They span 0.13 eV, or 19% of the largest."}, "notes_on_the_results": {"doubts": ["The site that is left empty held a loosely bound atom. The value with the guest on the Ta includes that gain, while those of guests that leave no site empty don't."]}}, "structure": {"about": "The lowest form at the interface, relaxed in r²SCAN, in Å, from the guest outwards. The interface is normal to z.", "cell": [[8.186, 0.0, 0.0], [-2.729, 7.718, 0.0], [-0.627, 1.257, 22.919]], "atoms": "Al 0.00 0.00 0.00; Mo -0.93 -1.31 -2.02; Mo 0.93 1.31 -2.03; Ta 0.21 0.27 2.67; Ta 2.69 -0.05 0.34; Ta -0.94 2.53 0.33; Ta 1.06 -2.49 0.38; Ta -2.71 0.17 0.38; Ta -1.67 -2.37 0.41; Mo -1.82 1.29 -1.95; Mo 1.83 -1.29 -1.95; Ta 1.76 2.49 0.41; Ta -2.58 -0.82 2.91; Ta 0.08 -2.75 2.91; Mo -0.02 -0.03 -4.20; Ta -2.41 2.07 2.87; Ta 0.18 3.24 2.83; Mo -0.01 -3.85 -1.95; Ta 2.78 -1.60 2.88; Mo 3.63 1.29 -1.95; Ta 3.03 1.26 2.83; Ta -3.71 2.70 0.41; Ta 3.79 -2.60 0.41; Mo -0.93 2.55 -4.18; Mo 2.72 -0.03 -4.18; Mo -2.76 -0.03 -4.18; Mo 0.89 -2.61 -4.18; Mo 2.74 -3.86 -1.95; Mo 4.56 -1.29 -1.95; Mo 1.81 2.55 -4.19; Mo -1.84 -2.61 -4.19; Ta -2.59 -3.65 2.82; Ta -1.09 1.23 5.10; Ta 1.56 -0.65 5.10; Ta -1.14 -1.64 5.15; Ta 1.59 2.23 5.13; Mo -3.66 2.54 -4.16; Mo 3.61 -2.60 -4.16; Ta -3.86 0.31 5.14; Mo 0.88 1.24 -6.40; Mo -0.95 -1.34 -6.40; Ta -1.16 4.14 5.13; Mo 1.78 -1.34 -6.40; Mo -1.86 1.24 -6.40; Mo 5.46 -3.86 -1.95; Ta 4.27 -2.59 5.15; Ta -3.88 3.18 5.13; Ta 0.38 0.25 7.40; Mo 3.60 1.24 -6.40; Mo -0.04 -3.91 -6.40; Ta -2.40 -0.53 7.42; Ta 0.17 -2.64 7.42; Mo 4.51 -1.34 -6.40; Mo 2.69 -3.91 -6.40; Ta 0.19 3.13 7.42; Ta 2.98 -1.59 7.41; Ta 3.03 1.42 7.42; Ta -2.48 2.28 7.45; Ta -2.61 -3.42 7.40; Mo -0.06 -0.07 -8.63; Mo -0.97 2.50 -8.63; Mo 2.68 -0.08 -8.64; Mo -2.78 -0.08 -8.63; Mo 0.85 -2.65 -8.63; Mo 1.76 2.49 -8.64; Mo -1.87 -2.65 -8.64; Mo 5.42 -3.91 -6.40; Mo -3.69 2.49 -8.64; Mo 3.58 -2.65 -8.64; Mo -0.80 1.17 9.77; Mo 0.17 -1.38 9.85; Mo 1.93 1.11 9.85; Mo -2.53 -1.52 9.85; Mo -3.48 1.08 9.82; Mo 2.91 -1.44 10.00; Mo 1.16 3.70 9.85; Mo -1.61 3.72 9.82; Mo 0.83 1.20 -10.84; Mo -0.99 -1.38 -10.84; Mo 1.71 -1.36 -10.86; Mo -1.89 1.18 -10.87; Mo -4.29 3.64 9.77; Mo 3.58 1.17 -10.85; Mo -0.06 -3.96 -10.85; Mo 4.47 -1.39 -10.85; Mo 2.65 -3.96 -10.84; Mo 5.42 -3.99 -10.86"}, "notes_on_the_results": {"doubts": ["One added Mo atom has entered the first layer of Ta, so this interface isn't quite sharp, and further mixing wasn't tried.", "In PBEsol, at the interface, there's no value. Another form or spin state lies over 0.05 eV below r²SCAN's lowest there, in that method."]}, "run_times": ["relaxations with the learned potential PET-MAD, which propose the guest's sites, 3 runs (87 to 128 atoms): 79 to 132 s each on 16 vCPUs (AMD EPYC).", "r²SCAN relaxation, 20 runs (87 to 129 atoms): 158 to 2,105 s each on 8 vCPUs (AMD EPYC, Intel Xeon).", "r²SCAN single point, with a search for lower electronic states, in the DFT code (128 atoms): 340 s on 16 vCPUs (AMD EPYC).", "r²SCAN single point, with a search for lower electronic states, in the DFT code, 2 runs (87 to 128 atoms): 37 to 54 s each on one H200.", "PBEsol stresses of the perfect crystal, for its lattice, in the DFT code (1 atoms): 5 s on 16 vCPUs (AMD EPYC).", "PBEsol single point, with a search for lower electronic states, in the DFT code, 2 runs (128 atoms): 144 to 150 s each on 16 vCPUs (AMD EPYC).", "RPBE stresses of the perfect crystal, for its lattice, in the DFT code (1 atoms): 4 s on 16 vCPUs (AMD EPYC).", "RPBE single point, with a search for lower electronic states, in the DFT code, 2 runs (128 atoms): 100 to 115 s each on 16 vCPUs (AMD EPYC).", "r²SCAN single point, with a search for lower electronic states, in the DFT code, 7 runs (87 atoms): 863 to 4,054 s each on 8 vCPUs (AMD EPYC, Intel Xeon).", "PBEsol single point, with a search for lower electronic states, in the DFT code, 5 runs (87 atoms): 546 to 1,932 s each on 8 vCPUs (AMD EPYC, Intel Xeon).", "RPBE single point, with a search for lower electronic states, in the DFT code, 5 runs (87 atoms): 315 to 1,030 s each on 8 vCPUs (AMD EPYC, Intel Xeon).", "r²SCAN single point, with a search for lower electronic states, in the DFT code, in which at least one calculation stopped for want of memory, 3 runs (87 atoms): 124 to 2,020 s each on 8 vCPUs (AMD EPYC).", "r²SCAN single point, with a search for lower electronic states, in the DFT code, 2 runs (87 atoms): 63 to 99 s each on one H100."]}